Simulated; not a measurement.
{"formula": "Ba2B10O17", "space_group": "P-1", "property": "relaxed structure and ground state", "method": {"name": "LDA", "program": "dft", "in_general": "The crystal is relaxed with density functional theory in a plane-wave PAW code, using LDA, the local density approximation, with spin. DFT starts from a learned potential's guess (PET-MAD or PET-OMat) where that lies near the starting structure, and from the starting structure too where the guess goes far. A few collinear magnetic orders are tried wherever a moment survives, and the relaxation keeps the starting symmetry unless such an order lowers it. All this is at 0 K, for perfectly ordered crystals, without zero-point energy, spin–orbit coupling, a Hubbard U or long-range dispersion forces.", "caveats": ["Its PAW files were made for PBE, and in tests two programs' LDA formation energies typically differed by 0.01 eV per atom, and by 0.02 in oxides."]}, "structure": {"cell": {"a": 6.647, "b": 9.696, "c": 9.977, "alpha": 76.46, "beta": 82.68, "gamma": 73.18}, "sites": [["Ba", "2i", 0.224, 0.4757, 0.2114], ["Ba", "2i", 0.2502, 0.0226, 0.276], ["B", "2i", 0.0135, 0.7725, 0.4715], ["B", "2i", 0.1326, 0.2501, 0.9791], ["B", "2i", 0.2177, 0.7042, 0.8835], ["B", "2i", 0.2365, 0.5065, 0.5277], ["B", "2i", 0.249, 0.1054, 0.7003], ["B", "2i", 0.2673, 0.9874, 0.9563], ["B", "2i", 0.2708, 0.8028, 0.6301], ["B", "2i", 0.2996, 0.3915, 0.781], ["B", "2i", 0.3602, 0.2412, 0.4758], ["B", "2i", 0.5053, 0.7251, 0.0118], ["O", "2i", 0.0521, 0.1285, 0.6623], ["O", "2i", 0.0736, 0.6613, 0.9801], ["O", "2i", 0.128, 0.0963, 0.0111], ["O", "2i", 0.1193, 0.626, 0.4436], ["O", "2i", 0.1608, 0.3094, 0.8307], ["O", "2i", 0.1526, 0.777, 0.7542], ["O", "2i", 0.1671, 0.2283, 0.4306], ["O", "2i", 0.1689, 0.8327, 0.513], ["O", "2i", 0.245, 0.5014, 0.6656], ["O", "2i", 0.2928, 0.264, 0.055], ["O", "2i", 0.3254, 0.0061, 0.8182], ["O", "2i", 0.3628, 0.8622, 0.0438], ["O", "2i", 0.3508, 0.3954, 0.4662], ["O", "2i", 0.3998, 0.1575, 0.6153], ["O", "2i", 0.4196, 0.6675, 0.9165], ["O", "2i", 0.4732, 0.8073, 0.6275], ["O", "2i", 0.4666, 0.3799, 0.8514]], "relaxed_in": "LDA", "starting_structure": "a measured one from the Crystallography Open Database", "before_relaxation": {"space_group": "P-1", "cell": {"a": 6.713, "b": 9.87, "c": 10, "alpha": 76.86, "beta": 83.2, "gamma": 73.33}, "sites": [["Ba", "2i", 0.2269, 0.4766, 0.2026], ["Ba", "2i", 0.2517, 0.0198, 0.2783], ["B", "2i", 0.0182, 0.7677, 0.4733], ["B", "2i", 0.1418, 0.2532, 0.9828], ["B", "2i", 0.2059, 0.7041, 0.8825], ["B", "2i", 0.2378, 0.5043, 0.5288], ["B", "2i", 0.2439, 0.1106, 0.6989], ["B", "2i", 0.2587, 0.995, 0.9553], ["B", "2i", 0.2772, 0.8027, 0.6299], ["B", "2i", 0.3035, 0.3872, 0.7813], ["B", "2i", 0.3543, 0.2433, 0.4757], ["B", "2i", 0.487, 0.7331, 0.0173], ["O", "2i", 0.0475, 0.135, 0.6623], ["O", "2i", 0.0517, 0.6559, 0.9628], ["O", "2i", 0.123, 0.1037, 0.0101], ["O", "2i", 0.1233, 0.6236, 0.4456], ["O", "2i", 0.1565, 0.3162, 0.8349], ["O", "2i", 0.157, 0.7825, 0.7529], ["O", "2i", 0.1627, 0.2303, 0.429], ["O", "2i", 0.1735, 0.8308, 0.5133], ["O", "2i", 0.248, 0.4976, 0.6664], ["O", "2i", 0.3154, 0.2558, 0.0539], ["O", "2i", 0.3202, 0.0135, 0.8183], ["O", "2i", 0.3457, 0.8702, 0.0435], ["O", "2i", 0.3471, 0.3961, 0.4653], ["O", "2i", 0.3942, 0.1611, 0.6153], ["O", "2i", 0.3974, 0.6653, 0.9311], ["O", "2i", 0.4782, 0.8061, 0.6269], ["O", "2i", 0.4793, 0.3664, 0.8446]]}}, "values": {"volume_Å3_per_atom": 10.3, "density_g_per_cm3": 3.64, "formation_energy_eV_per_atom": -2.895, "band_gap_eV": 5.75, "least_direct_gap_eV": 5.78, "magnetic_order": "none"}, "measured": ["Measured at an unlisted temperature: a = 6.713 Å, b = 9.870 Å, c = 10.000 Å, α = 76.86°, β = 83.20° and γ = 73.33° (Liu et al., Dalton Transactions, 2014; COD 7031260). The relaxed volume is 3.2% smaller. In the measured cell, the relaxed fractional coordinates put every atom within 0.27 Å of its measured place."], "notes_on_the_results": {"notes": ["Relaxed Ba₂B₁₀O₁₇: space group P-1, 58 atoms in the primitive cell, 10.30 Å³ per atom, 3.64 g/cm³", "Neighbours: Ba1 has 10 O at 2.65 to 3.17 Å [1 more O at 3.42 Å]. Ba2 has 10 O at 2.65 to 3.16 Å [1 more O at 3.43 Å]. B1, B2, B9 and B10 have 4 O at 1.44 to 1.50 Å. B3, B4, B5, B6, B7 and B8 have 3 O at 1.35 to 1.39 Å. O1, O2, O3, O4, O5, O6, O8, O11, O12, O15 and O17 have 2 B at 1.35 to 1.50 Å (118 to 136° apart) and 1 Ba at 2.68 to 2.99 Å. O7 and O10 have 2 B at 1.44 to 1.46 Å (119 to 121° apart) and 2 Ba at 2.69 to 2.92 Å. O9 has 2 B at 1.37 and 1.38 Å (136° apart) and 1 Ba at 3.17 Å. O13 and O14 have 2 B at 1.35 to 1.46 Å (122 to 137° apart) and 1 Ba at 2.65 Å. O16 has 2 B at 1.36 and 1.46 Å (125° apart) and 2 Ba at 3.12 and 3.16 Å. The shortest Ba–B distance is 3.09 Å.", "Formation energy: −2.895 eV per atom, from bcc Ba (space group Im-3m), α-rhombohedral B (space group R-3m) and O₂ molecules.", "Magnetism: no moments survive from a start with parallel spins.", "Band gap (LDA): 5.75 eV, indirect, from the zone-boundary point k = (0.5, 0, 0) to the zone-boundary point k = (0, 0.5, 0.5). The least direct gap is 5.78 eV, at the zone-boundary point k = (0.5, 0, 0). Here k is in the reciprocal axes of the conventional cell."]}, "run_times": {"this_calculation": ["The learned potential PET-MAD, first guess at the structure, which DFT may not use (58 atoms): 33 s on 4 vCPUs (AMD EPYC).", "LDA single point, 2 runs (58 atoms): 16 s (72 k-points) and 27 s (16 k-points, spin-polarised) on 16 vCPUs (AMD EPYC).", "LDA relaxation (58 atoms, 16 k-points, 11 steps): 23 s on 16 vCPUs (AMD EPYC).", "LDA single point with band energies, 2 runs (58 atoms, 18 k-points): 16 s (bands at 31 k-points) and 32 s (bands at 85 k-points) on 16 vCPUs.", "Together these used 33 vCPU-minutes."]}}